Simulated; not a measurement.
{"formula": "Ba2ScTaO6", "space_group": "Fm-3m", "property": "point defect", "of": {"defect": "Nd on Sc's site"}, "method": {"name": "r²SCAN supercell at one k-point, searched from several starting structures in PBEsol, relaxed in VASP, given its energies by single points in our DFT code, corrected for its size, and set against HSE06's band edges, with the 4f electrons of Nd held in the core, as many as Nd³⁺ has", "program": "VASP 6.6.1 for the supercells' structures, with our DFT code for their energies, our DFT code for the band edges and the permittivity, and pydefect 0.10.1 for the correction", "known_error": "This sort of defect wasn't checked systematically, but donors' levels deeper than 0.1 eV were 0.4 eV from measured ones on average, and anion vacancies' 0.6 eV; any level at which the 4f shell of Nd gains or loses an electron is missing, and so is any charge that needs one; formation energies were 0.5 eV off for Schottky and Frenkel pairs, nearly all in halides, and a like calculation of neutral oxygen vacancies was 0.8 eV off. All those tests but the oxygen vacancies' had VASP's energies for the supercells, and not our DFT code's. The cells weren't relaxed again in our DFT code, which would usually change the energies only slightly."}, "notes": ["The 4f electrons of Nd are held in the core, so any band edge, level or trapping that they would bring is left out.", "O₂ is taken as no richer than at 1000 K and 1 bar, and all else is at 0 K.", "An electron that might trap itself beside it wasn't sought. Only the nearest neighbours are listed, so longer bonds may be left out. In such a compound of Ta, HSE06's gap may be too wide as well as too narrow, and the levels' depths err with it. The edges' error also passes into the formation energies of charged states, and of those with a shallow or localised carrier.", "The remaining notes are on the crystal's structure and ground state.", "In a wide-gap oxide of Ti, V, Nb, Ta, Mo or W, the gap in r²SCAN is typically 0 to 15% below the measured edge of absorption, by our tests."], "caution": "Some of these results are doubtful; see the notes after them.", "structure": {"cell": {"a": 8.237}, "sites": [["Ba", "8c", 0.25, 0.25, 0.25], ["Sc", "4a", 0, 0, 0], ["Ta", "4b", 0.5, 0.5, 0.5], ["O", "24e", 0.2574, 0, 0]], "relaxed_in": "r²SCAN", "starting_structure": "a calculated one from the Materials Project"}, "values": {"host_band_gap_eV": 4.66, "stable_charges": [0], "transition_levels": [], "formation_energy_with_fermi_level_at_valence_band_top_eV": {"0": 0.94}, "formation_energy_with_fermi_level_in_mid_gap_eV": 0.94, "growth_for_these_energies": {"favours_the_defect": "most", "chemical_potentials_from_elements_at_0_K_eV": {"Nd": -0.96, "Sc": -2.23}, "in_equilibrium_with": ["solid Ba₂NdTaO₆ from the Materials Project"]}}, "ground_state": {"method": "r²SCAN", "program": "our DFT code", "energy_above_hull_meV_per_atom": 0, "magnetic_order": "none"}, "notes_on_the_results": {"notes": ["Charges from +2 to −2 were calculated, in a supercell of 60 atoms whose images lie 10.1 Å apart. There, at one mean-value k-point, away from Γ, VASP relaxed 16 defect structures with PBEsol, and then, with r²SCAN, the best at each charge that the defect held. A relaxation stops, often at its first step in the second functional, once it is predicted to gain under 4 meV more in the first or 8 meV in the second, and that gain is counted. One that runs out of steps may have up to 50 meV left. The size correction (after Kumagai and Oba) uses a static permittivity of 38.", "Aligned by the mean electrostatic potential, HSE06's valence-band top lies 0.72 eV below r²SCAN's, and its conduction-band bottom 0.35 eV above r²SCAN's, whose gap is 3.59 eV with the supercell's settings. These values leave out spin–orbit coupling, which narrows the ground state's gap by 0.07 eV. Unless it is said below, a deep level stays put while those edges move, so its depth changes by that edge's shift.", "The formation energies and levels are from single points in our DFT code with r²SCAN, at the same k-point, on the structures that VASP relaxed: the perfect cell's and the defect's at charges of +2 and 0, and also as the trapped hole distorts it. The elements' energies are our DFT code's too, as the chemical potentials are. The structures, the spins, the orbitals that decide which states count and the relaxation that follows a capture are VASP's. So are r²SCAN's own gap and band edges above, and the energy by which the perfect crystal traps a carrier, which therefore compares only roughly with the energies here. Our DFT code holds the 4f electrons of Nd in the core too, with an f projector that was set by agreement with VASP.", "At a charge of 0, it has 6 O at 2.25 Å, where Sc had 6 O at 2.12 Å. At a charge of +1 the defect has the localised hole. 60% of its orbital is on one O, with 23% on another O nearby. The first O's bond to Ta, of 2.00 Å, lengthens by 0.10 Å, its bond to Sc, of 2.12 Å, lengthens by 0.08 Å, and its 4 bonds to Ba, of 2.88 to 2.94 Å, lengthen by 0.04 Å. Farther out, one O at 2.76 Å moves most, by 0.45 Å inwards.", "At a charge of +2 it or the atoms near it can rearrange, but the best such structure that was found didn't come out stable: it has 6 O at 2.15 to 2.34 Å, where Sc had 6 O at 2.12 Å, and one O atom has moved 1.7 Å off its site, and two O have formed a bond of 1.51 Å.", "The following capture's numbers are only for information, and aren't settled, since the energy of one of its two charges isn't. At a charge of +1 the defect can capture an electron from the conduction-band bottom, which frees 4.16 eV. The atoms then move, by 3.4 amu^½ Å in mass-weighted distance, and give 1.27 eV to phonons, so the emission peaks at 2.89 eV. Of that relaxation, 0.37 eV is the correction for the cell's size, mostly for the ions' polarisation beyond it. The motion and its forces are only those within the cell. By the forces that set off that motion, the phonons' mean energy is 52 meV, and so the Huang–Rhys factor is 24. That makes the band 0.60 eV wide at half its height in the cold, and 0.69 eV at 300 K. The two states' parabolas cross 1.6 eV up, which is the classical barrier to capture without light. Any error in HSE06's gap passes into these energies.", "A hole traps itself beside it by 0.45 eV, and in the perfect crystal by 0.33 eV, both by VASP, so the defect hardly binds it, and the energy and levels at a charge of +1 aren't counted.", "These numbers aren't settled, and are only for information. A localised carrier's energy is from an orbital of the distorted cell without it, and moves with its band edge from r²SCAN to HSE06. Counted from the valence-band top, the runs put the level (+1/0) at 0.50 eV.", "At one or more charges, the potentials at the distant atoms, on which the correction for the supercell's size is aligned, disagree among themselves. So that correction is unusually uncertain there, and the values that it's likeliest to spoil aren't given."]}, "run_times": {"this_property": ["Our DFT code, HSE06 single point (10 atoms, 4×4×4 k-mesh): 11 s on 16 vCPUs (AMD EPYC).", "Our DFT code, r²SCAN single point with band energies (10 atoms, 5×5×5 k-mesh, bands at 4 k-points): 7 s on 4 vCPUs (AMD EPYC).", "Our DFT code, r²SCAN DFPT Γ-point phonons, permittivity and Born charges with their ground state (10 atoms, 4×4×4 k-mesh, further k-points of its own for the field's response): 33 s on 4 vCPUs (AMD EPYC).", "pydefect, finite-size charge corrections, 16 runs: 2 to 4 s each on 4 vCPUs, summing to 46 s.", "Our DFT code, r²SCAN single point, 3 runs (60 atoms, 1 k-point): from 14 s to 16 s on 16 vCPUs (Intel Xeon), summing to 45 s.", "Our DFT code, r²SCAN single point (60 atoms, 1 k-point): 6 s on 4 vCPUs (Intel Xeon).", "Our DFT code, r²SCAN single point with band energies (10 atoms, 5×5×5 k-mesh, bands at 16 k-points): 7 s on 4 vCPUs (Intel Xeon).", "Its runs, timed or not, include those on the perfect crystal, and any on an element, but not those behind its hull of competing phases."]}}